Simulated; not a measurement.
{"series": "Crystals in Pm-3m with 1 Be and 1 X in the primitive cell: Hall coefficients", "what_changes": "the element X, and at times its site or the structure's type", "about": "These values are gathered from the members' own records, and the series may have further members that aren't given here. A pair of members is compared in the methods that have both. The methods disagree on it if two put it in opposite orders, each by more than any stated margin, and it's otherwise too close to tell if one is within that margin. Signs are counted likewise. A percentage is null where the mean size is within the margin. Agreement between methods doesn't show that they're right.", "quantities": [{"quantity": "the mean weak-field Hall coefficient at 295 K, for equal mean free paths, in 1e-10 m³/C", "methods_and_checks": ["Plane-wave PAW DFT, on perfect crystals at zero pressure, some of which may really be disordered, or stable only at another pressure or temperature. The main method is r²SCAN. Every method takes the main one's 0 K lattice. The transport is semiclassical, and the scattering isn't calculated: all states are assumed to have equal paths. The mean is a third of the Hall tensor's trace, and is negative for electrons. Our Hall coefficients missed their lab check, which was fixed beforehand for equal paths. In 15 nonmagnetic compounds at room temperature, two of them silicides and none an aluminide, the main method's differed from the measured ones by a median 59%, with one sign wrong, and 5 of 14 elements' signs were wrong too. For equal times the compounds' differed by 57%, with no sign wrong. With the phonons' own scattering they differed by 39%, with no sign wrong, in the 14 that gave a value. Most of the measurements are of films or were read off figures, and three doubtful ones were left out. Other studies of three of our worst misses, which we looked for only afterwards, differ from those used by up to tenfold and lie nearer to ours, so these figures may overstate our errors up to twofold."], "members": [{"member": "TiBe (Pm-3m)", "note": "In HSE06 the program warned that its bands' small overlap may be far off, and that it may really have a gap. In HSE06 the program warned of a possible lower state, with a gap or unpaired spins, though true metals can get that warning too. None was searched for.", "r²SCAN": 14.4, "PBEsol": 16.6, "LAK": 13.1, "HSE06": 18.2}, {"member": "NiBe (Pm-3m)", "note": "Its lattice has imaginary harmonic phonons at 295 K in r²SCAN, PBEsol and RPBE, of up to 0.85i meV. Whether the real crystal keeps this structure wasn't calculated. The mean Hall coefficient's sign depends on the scattering: r²SCAN's for equal paths is the opposite of that for equal times, and so may be wrong.", "r²SCAN": -0.772, "PBEsol": -0.627, "LAK": -0.975, "HSE06": -1.05}, {"member": "CuBe (Pm-3m)", "r²SCAN": 0.452, "PBEsol": 0.452, "LAK": 0.459, "HSE06": 0.452}, {"member": "RhBe (Pm-3m)", "note": "In HSE06 the program warned of a possible lower state, with a gap or unpaired spins, though true metals can get that warning too. None was searched for.", "r²SCAN": 1.41, "PBEsol": 1.39, "LAK": 1.42, "HSE06": 1.23, "r²SCAN with spin–orbit coupling": 1.4}, {"member": "PdBe (Pm-3m)", "note": "Its lattice has imaginary harmonic phonons at 295 K in r²SCAN, PBEsol and RPBE, of up to 2.4i meV. Whether the real crystal keeps this structure wasn't calculated. The mean Hall coefficient's sign depends on the scattering: r²SCAN's for equal paths is the opposite of that for equal times, and so may be wrong.", "r²SCAN": -0.744, "PBEsol": -0.767, "LAK": -0.762, "HSE06": -1.04, "r²SCAN with spin–orbit coupling": -0.76}], "agreement": {"margin": 0.05, "all methods": {"on_each_member's_sign": {"agree": 5, "disagree": 0}, "on_each_pair's_order": {"agree": 9, "disagree": 1}}, "PBEsol against r²SCAN": {"on_each_member's_sign": {"agree": 5, "disagree": 0}, "on_each_pair's_order": {"agree": 9, "disagree": 0, "too_close_to_tell": 1}, "mean_difference": 0.46, "mean_absolute_difference_as_percent_of_the_mean_size": 13.4, "mean_absolute_difference_in_changes_between_members_as_percent_of_their_mean_size": 14.2}, "LAK against r²SCAN": {"on_each_member's_sign": {"agree": 5, "disagree": 0}, "on_each_pair's_order": {"agree": 9, "disagree": 0, "too_close_to_tell": 1}, "mean_difference": -0.301, "mean_absolute_difference_as_percent_of_the_mean_size": 8.7, "mean_absolute_difference_in_changes_between_members_as_percent_of_their_mean_size": 8.7}, "HSE06 against r²SCAN": {"on_each_member's_sign": {"agree": 5, "disagree": 0}, "on_each_pair's_order": {"agree": 9, "disagree": 0, "too_close_to_tell": 1}, "mean_difference": 0.609, "mean_absolute_difference_as_percent_of_the_mean_size": 25.6, "mean_absolute_difference_in_changes_between_members_as_percent_of_their_mean_size": 26.1}, "r²SCAN with spin–orbit coupling against r²SCAN": {"on_each_member's_sign": {"agree": 2, "disagree": 0}, "on_each_pair's_order": {"agree": 1, "disagree": 0}, "mean_difference": -0.013, "mean_absolute_difference_as_percent_of_the_mean_size": 1.2, "mean_absolute_difference_in_changes_between_members_as_percent_of_their_mean_size": 0.3}}}, {"quantity": "the mean weak-field Hall coefficient at 295 K, for equal relaxation times, in 1e-10 m³/C", "methods_and_checks": ["Plane-wave PAW DFT, on perfect crystals at zero pressure, some of which may really be disordered, or stable only at another pressure or temperature. The main method is r²SCAN. Every method takes the main one's 0 K lattice. The transport is semiclassical, and the scattering isn't calculated: all states are assumed to have equal times. The mean is a third of the Hall tensor's trace, and is negative for electrons. Our Hall coefficients missed their lab check, which was fixed beforehand for equal paths. In 15 nonmagnetic compounds at room temperature, two of them silicides and none an aluminide, the main method's differed from the measured ones by a median 59%, with one sign wrong, and 5 of 14 elements' signs were wrong too. For equal times the compounds' differed by 57%, with no sign wrong. With the phonons' own scattering they differed by 39%, with no sign wrong, in the 14 that gave a value. Most of the measurements are of films or were read off figures, and three doubtful ones were left out. Other studies of three of our worst misses, which we looked for only afterwards, differ from those used by up to tenfold and lie nearer to ours, so these figures may overstate our errors up to twofold."], "members": [{"member": "TiBe (Pm-3m)", "note": "In HSE06 the program warned that its bands' small overlap may be far off, and that it may really have a gap. In HSE06 the program warned of a possible lower state, with a gap or unpaired spins, though true metals can get that warning too. None was searched for.", "r²SCAN": 6.8, "PBEsol": 5.33, "LAK": 7.95, "HSE06": 14.7}, {"member": "NiBe (Pm-3m)", "note": "Its lattice has imaginary harmonic phonons at 295 K in r²SCAN, PBEsol and RPBE, of up to 0.85i meV. Whether the real crystal keeps this structure wasn't calculated. The mean Hall coefficient's sign depends on the scattering: r²SCAN's for equal paths is the opposite of that for equal times, and so may be wrong.", "r²SCAN": 0.689, "PBEsol": 0.614, "LAK": 0.808, "HSE06": 0.688}, {"member": "CuBe (Pm-3m)", "r²SCAN": 0.317, "PBEsol": 0.323, "LAK": 0.329, "HSE06": 0.295}, {"member": "RhBe (Pm-3m)", "note": "In HSE06 the program warned of a possible lower state, with a gap or unpaired spins, though true metals can get that warning too. None was searched for.", "r²SCAN": 1.11, "PBEsol": 1.1, "LAK": 1.13, "HSE06": 1.07, "r²SCAN with spin–orbit coupling": 1.13}, {"member": "PdBe (Pm-3m)", "note": "Its lattice has imaginary harmonic phonons at 295 K in r²SCAN, PBEsol and RPBE, of up to 2.4i meV. Whether the real crystal keeps this structure wasn't calculated. The mean Hall coefficient's sign depends on the scattering: r²SCAN's for equal paths is the opposite of that for equal times, and so may be wrong.", "r²SCAN": 0.622, "PBEsol": 0.626, "LAK": 0.645, "HSE06": 0.6, "r²SCAN with spin–orbit coupling": 0.609}], "agreement": {"margin": 0.05, "all methods": {"on_each_member's_sign": {"agree": 5, "disagree": 0}, "on_each_pair's_order": {"agree": 9, "disagree": 0, "too_close_to_tell": 1}}, "PBEsol against r²SCAN": {"on_each_member's_sign": {"agree": 5, "disagree": 0}, "on_each_pair's_order": {"agree": 9, "disagree": 0, "too_close_to_tell": 1}, "mean_difference": -0.309, "mean_absolute_difference_as_percent_of_the_mean_size": 16.4, "mean_absolute_difference_in_changes_between_members_as_percent_of_their_mean_size": 22.5}, "LAK against r²SCAN": {"on_each_member's_sign": {"agree": 5, "disagree": 0}, "on_each_pair's_order": {"agree": 10, "disagree": 0}, "mean_difference": 0.265, "mean_absolute_difference_as_percent_of_the_mean_size": 13.9, "mean_absolute_difference_in_changes_between_members_as_percent_of_their_mean_size": 17.7}, "HSE06 against r²SCAN": {"on_each_member's_sign": {"agree": 5, "disagree": 0}, "on_each_pair's_order": {"agree": 10, "disagree": 0}, "mean_difference": 1.56, "mean_absolute_difference_as_percent_of_the_mean_size": 83.7, "mean_absolute_difference_in_changes_between_members_as_percent_of_their_mean_size": 118.2}, "r²SCAN with spin–orbit coupling against r²SCAN": {"on_each_member's_sign": {"agree": 2, "disagree": 0}, "on_each_pair's_order": {"agree": 1, "disagree": 0}, "mean_difference": 0.0035, "mean_absolute_difference_as_percent_of_the_mean_size": 1.9, "mean_absolute_difference_in_changes_between_members_as_percent_of_their_mean_size": 6.8}}}, {"quantity": "the mean weak-field Hall coefficient at 295 K, for the phonons' own scattering, in 1e-10 m³/C", "methods_and_checks": ["Plane-wave PAW DFT, on perfect crystals at zero pressure, some of which may really be disordered, or stable only at another pressure or temperature. The main method is r²SCAN. The linearised Boltzmann equation was solved at 295 K, at each functional's own 0 K lattice and without spin–orbit coupling, with harmonic phonons and their couplings from density-functional perturbation theory. It leaves out thermal expansion, anharmonicity, defects and all other scattering. The mean is a third of the Hall tensor's trace, and is negative for electrons. Our Hall coefficients missed their lab check, which was fixed beforehand for equal paths. In 15 nonmagnetic compounds at room temperature, two of them silicides and none an aluminide, the main method's differed from the measured ones by a median 59%, with one sign wrong, and 5 of 14 elements' signs were wrong too. For equal times the compounds' differed by 57%, with no sign wrong. With the phonons' own scattering they differed by 39%, with no sign wrong, in the 14 that gave a value. Most of the measurements are of films or were read off figures, and three doubtful ones were left out. Other studies of three of our worst misses, which we looked for only afterwards, differ from those used by up to tenfold and lie nearer to ours, so these figures may overstate our errors up to twofold."], "members": [{"member": "TiBe (Pm-3m)", "note": "In HSE06 the program warned that its bands' small overlap may be far off, and that it may really have a gap. In HSE06 the program warned of a possible lower state, with a gap or unpaired spins, though true metals can get that warning too. None was searched for.", "r²SCAN": 12.8, "PBEsol": 17.5, "RPBE": 14.0}, {"member": "NiBe (Pm-3m)", "note": "Its lattice has imaginary harmonic phonons at 295 K in r²SCAN, PBEsol and RPBE, of up to 0.85i meV. Whether the real crystal keeps this structure wasn't calculated. There's no value in r²SCAN, PBEsol and RPBE."}, {"member": "CuBe (Pm-3m)", "r²SCAN": 0.354, "PBEsol": 0.366, "RPBE": 0.325}, {"member": "RhBe (Pm-3m)", "note": "In HSE06 the program warned of a possible lower state, with a gap or unpaired spins, though true metals can get that warning too. None was searched for.", "r²SCAN": 1.29, "PBEsol": 1.26, "RPBE": 1.33}, {"member": "PdBe (Pm-3m)", "note": "Its lattice has imaginary harmonic phonons at 295 K in r²SCAN, PBEsol and RPBE, of up to 2.4i meV. Whether the real crystal keeps this structure wasn't calculated. There's no value in r²SCAN, PBEsol and RPBE."}], "agreement": {"margin": 0.05, "all methods": {"on_each_member's_sign": {"agree": 3, "disagree": 0}, "on_each_pair's_order": {"agree": 3, "disagree": 0}}, "PBEsol against r²SCAN": {"on_each_member's_sign": {"agree": 3, "disagree": 0}, "on_each_pair's_order": {"agree": 3, "disagree": 0}, "mean_difference": 1.56, "mean_absolute_difference_as_percent_of_the_mean_size": 32.8, "mean_absolute_difference_in_changes_between_members_as_percent_of_their_mean_size": 38.0}, "RPBE against r²SCAN": {"on_each_member's_sign": {"agree": 3, "disagree": 0}, "on_each_pair's_order": {"agree": 3, "disagree": 0}, "mean_difference": 0.404, "mean_absolute_difference_as_percent_of_the_mean_size": 8.8, "mean_absolute_difference_in_changes_between_members_as_percent_of_their_mean_size": 9.9}}}, {"quantity": "the transverse magnetoresistance at 295 K, in 10 T and for a path of 10 nm, in %", "methods_and_checks": ["Plane-wave PAW DFT, on perfect crystals at zero pressure, some of which may really be disordered, or stable only at another pressure or temperature. The main method is r²SCAN. Every method takes the main one's 0 K lattice. The transport is semiclassical, and the scattering isn't calculated: all states are assumed to have equal paths. It's a mean over three axes at right angles, and has no lab check."], "members": [{"member": "TiBe (Pm-3m)", "note": "In HSE06 the program warned that its bands' small overlap may be far off, and that it may really have a gap. In HSE06 the program warned of a possible lower state, with a gap or unpaired spins, though true metals can get that warning too. None was searched for.", "r²SCAN": 1.7, "PBEsol": 2.1, "LAK": 1.5, "HSE06": 1.8}, {"member": "NiBe (Pm-3m)", "note": "Its lattice has imaginary harmonic phonons at 295 K in r²SCAN, PBEsol and RPBE, of up to 0.85i meV. Whether the real crystal keeps this structure wasn't calculated.", "r²SCAN": 0.72, "PBEsol": 0.68, "LAK": 0.69, "HSE06": 0.72}, {"member": "CuBe (Pm-3m)", "r²SCAN": 0.26, "PBEsol": 0.25, "LAK": 0.27, "HSE06": 0.26}, {"member": "RhBe (Pm-3m)", "note": "In HSE06 the program warned of a possible lower state, with a gap or unpaired spins, though true metals can get that warning too. None was searched for.", "r²SCAN": 0.22, "PBEsol": 0.24, "LAK": 0.21, "HSE06": 0.17, "r²SCAN with spin–orbit coupling": 0.21}, {"member": "PdBe (Pm-3m)", "note": "Its lattice has imaginary harmonic phonons at 295 K in r²SCAN, PBEsol and RPBE, of up to 2.4i meV. Whether the real crystal keeps this structure wasn't calculated.", "r²SCAN": 0.71, "PBEsol": 0.73, "LAK": 0.67, "HSE06": 0.83, "r²SCAN with spin–orbit coupling": 0.69}], "agreement": {"margin": 0.01, "all methods": {"on_each_member's_sign": {"agree": 5, "disagree": 0}, "on_each_pair's_order": {"agree": 8, "disagree": 1, "too_close_to_tell": 1}}, "PBEsol against r²SCAN": {"on_each_member's_sign": {"agree": 5, "disagree": 0}, "on_each_pair's_order": {"agree": 8, "disagree": 0, "too_close_to_tell": 2}, "mean_difference": 0.078, "mean_absolute_difference_as_percent_of_the_mean_size": 13.6, "mean_absolute_difference_in_changes_between_members_as_percent_of_their_mean_size": 26.6}, "LAK against r²SCAN": {"on_each_member's_sign": {"agree": 5, "disagree": 0}, "on_each_pair's_order": {"agree": 9, "disagree": 0, "too_close_to_tell": 1}, "mean_difference": -0.054, "mean_absolute_difference_as_percent_of_the_mean_size": 8.0, "mean_absolute_difference_in_changes_between_members_as_percent_of_their_mean_size": 13.2}, "HSE06 against r²SCAN": {"on_each_member's_sign": {"agree": 5, "disagree": 0}, "on_each_pair's_order": {"agree": 9, "disagree": 0, "too_close_to_tell": 1}, "mean_difference": 0.034, "mean_absolute_difference_as_percent_of_the_mean_size": 7.5, "mean_absolute_difference_in_changes_between_members_as_percent_of_their_mean_size": 12.9}, "r²SCAN with spin–orbit coupling against r²SCAN": {"on_each_member's_sign": {"agree": 2, "disagree": 0}, "on_each_pair's_order": {"agree": 1, "disagree": 0}, "mean_difference": -0.015, "mean_absolute_difference_as_percent_of_the_mean_size": 3.2, "mean_absolute_difference_in_changes_between_members_as_percent_of_their_mean_size": 2.0}}}]}